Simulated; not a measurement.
{"formula": "Cu2CdSiS4", "space_group": "Pmn2_1", "property": "lattice thermal conductivity", "of": {"temperature_K": 600}, "method": {"name": "the phonons' Boltzmann equation with three-phonon, four-phonon and isotope scattering, and wave-like tunnelling between branches, on forces from r²SCAN", "program": "The DFT code, phono3py 4.13 and FourPhonon 1.3, with our own scripts for the force constants", "known_error": "In our test of r²SCAN near 300 K on 7 crystals with such strongly damped phonons, it was typically a factor of 1.4 from the measured value, and mostly too low."}, "notes": ["The crystal is taken as perfectly ordered, and any mixing of its elements on one kind of site, as in a solid solution, would usually lower the conductivity, and greatly if their masses differ widely.", "The conductivity is a mean over directions, for the perfect lattice as it is at 0 K, whether or not that survives to this temperature.", "The force constants were fitted to the forces in 86 randomly displaced supercells, with Born charges found by perturbation theory with r²SCAN.", "The strongest bonds set the cubic forces' share, which says little of a loosely held atom.", "The carriers' medians are weighted by the heat that each mode carries, and that of the free path needn't be the product of the other two. These medians follow whichever modes still carry the heat, so more scattering can raise them.", "Branches are counted from the lowest at each wavevector.", "The phonons' mesh has 441 wavevectors, and a listed mode's share of the heat is that of all its equivalent wavevectors together. The modes nearest Γ also stand for the longer waves that the mesh misses, so their shares, and those of the lowest frequencies, depend on the mesh. The four-phonon rates are sampled at random, so the lifetime and share of a mode that is scattered mostly that way can be far off.", "Tunnelling between branches is in the conductivity, and is left out of the shares of the heat and of the medians. Tunnelling isn't calculated again for any figure in grains, with one isotope or without four-phonon scattering.", "The grains' walls are taken to scatter every phonon.", "Wavevectors q are in the reciprocal axes of the conventional cell.", "The remaining notes are on the crystal's structure and ground state.", "r²SCAN puts Cu's and Ag's filled d levels too high, so such a compound's gap is typically 0.6 to 1.1 eV too narrow, and can close."], "caution": "Some of these results are doubtful; see the notes after them.", "values": {"conductivity_W_per_m_K": 1.8, "conductivity_by_axis_W_per_m_K": {"a": 1.9, "b": 1.5, "c": 1.9}, "isotopically_pure_conductivity_W_per_m_K": 1.8, "conductivity_in_100_nm_grains_W_per_m_K": 1.1, "lattice_thermal_diffusivity_mm2_per_s": 0.86, "isochoric_heat_capacity_MJ_per_m3_K": 2.1, "heat_carriers": {"median_free_path_nm": 64, "median_speed_km_per_s": 2.3, "median_lifetime_ps": 18, "percent_of_heat_capacity_that_carries_half_the_heat": 0.23}, "frequency_below_which_heat_is_carried_cm-1": {"50%": 35, "90%": 55}, "percent_of_heat_by_frequency_cm-1": {"0 to 20": 18, "20 to 30": 19, "30 to 40": 30, "40 to 50": 20, "50 to 60": 6, "60 to 70": 2, "70 to 80": 1, "over 80": 4}, "percent_of_heat_by_branch": {"1": 33, "2": 32, "3": 27, "4": 1, "5": 1, "6": 0, "7 to 48": 6}, "modes_that_carry_the_most_heat": [{"branch": 3, "at": "q = (0, 0, 1/9)", "equivalent_wavevectors": 2, "frequency_cm-1": 35, "speed_km_per_s": 5.6, "lifetime_ps": 29, "percent_of_heat": 5.6}, {"branch": 3, "at": "q = (1/7, 0, 0)", "equivalent_wavevectors": 2, "frequency_cm-1": 33, "speed_km_per_s": 5.0, "lifetime_ps": 32, "percent_of_heat": 5.5}, {"branch": 3, "at": "q = (1/7, 0, 1/9)", "equivalent_wavevectors": 4, "frequency_cm-1": 44, "speed_km_per_s": 4.7, "lifetime_ps": 17, "percent_of_heat": 4.2}, {"branch": 2, "at": "q = (1/7, 0, 0)", "equivalent_wavevectors": 2, "frequency_cm-1": 16, "speed_km_per_s": 2.5, "lifetime_ps": 97, "percent_of_heat": 4.0}, {"branch": 1, "at": "q = (0, 1/7, 0)", "equivalent_wavevectors": 2, "frequency_cm-1": 18, "speed_km_per_s": 2.4, "lifetime_ps": 86, "percent_of_heat": 3.9}, {"branch": 1, "at": "q = (0, 0, 1/9)", "equivalent_wavevectors": 2, "frequency_cm-1": 14, "speed_km_per_s": 2.3, "lifetime_ps": 120, "percent_of_heat": 3.9}, {"branch": 3, "at": "q = (0, 1/7, 1/9)", "equivalent_wavevectors": 4, "frequency_cm-1": 47, "speed_km_per_s": 4.3, "lifetime_ps": 13, "percent_of_heat": 3.2}, {"branch": 3, "at": "q = (0, 1/7, 0)", "equivalent_wavevectors": 2, "frequency_cm-1": 37, "speed_km_per_s": 4.6, "lifetime_ps": 18, "percent_of_heat": 3.1}], "heat_capacity_weighted_anharmonic_linewidth_percent_of_frequency": 6.8, "cubic_forces_at_classical_thermal_displacements_percent_of_harmonic": 29, "four_phonon_percent_of_heat_carrying_phonons_scattering": 23, "tunnelling_percent_of_conductivity": 11}, "structure": {"cell": {"a": 7.61, "b": 6.439, "c": 6.241}, "sites": [["Cu", "4b", 0.2485, 0.1752, 0], ["Cd", "2a", 0, 0.3469, 0.4969], ["Si", "2a", 0, 0.6809, 0.9934], ["S", "2a", 0, 0.3589, 0.9041], ["S", "2a", 0, 0.7086, 0.3359], ["S", "4b", 0.2238, 0.8405, 0.8653]], "relaxed_in": "r²SCAN", "starting_structure": "a calculated one from the Materials Project"}, "ground_state": {"method": "r²SCAN", "program": "dft", "energy_above_hull_meV_per_atom": 0, "magnetic_order": "none"}, "notes_on_the_results": {"notes": ["The conductivity would be 29% higher without four-phonon scattering, and unchanged in the relaxation-time approximation.", "Our own correction for the longest sound waves, which phono3py's mesh samples poorly, gives 20% of the conductivity.", "At 600 K its phonons are strongly damped. Heat then also shifts their frequencies, which is left out, and can change the value by a third or more.", "A separate calculation of its harmonic spectrum, by frozen waves, found no imaginary mode at its own wavevectors."]}, "run_times": {"this_property": ["Drawing of randomly displaced supercells: 2 s on 4 vCPUs (AMD EPYC).", "r²SCAN single point, 90 runs: from 12 s (48 atoms, 2×2×2 k-mesh) to 1.9 min (80 atoms, 12 k-points) on 16 vCPUs, summing to 56 min.", "r²SCAN DFPT permittivity and Born charges with their ground state (16 atoms, 72 k-points, 576-point k-mesh for the field's response in a reduced basis): 11 min on 16 vCPUs (AMD EPYC).", "phono3py and FourPhonon, phonon Boltzmann transport with three-phonon scattering and randomly sampled four-phonon processes, after a fit of force constants to given forces (16 atoms, 441 three-phonon q-points): 3.0 min on 16 vCPUs (AMD EPYC).", "Together these used 18 vCPU-hours."]}}